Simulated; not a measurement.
{"formula": "CuNiPt2O6", "space_group": "Cmmm", "property": "magnetic ordering temperature, exchange couplings and magnons", "method": {"name": "r²SCAN+U (U = 3 eV on Cu and 2.4 eV on Ni) fit to collinear orders' energies, with a classical Monte Carlo", "program": "The DFT code and UppASD 6.0.2", "known_error": "Our tests had too few crystals with such spins to give its error."}, "notes": ["The couplings are from the energies of collinear orders, with the relaxed crystal held. 16 runs were made, in cells of up to 40 atoms. The k-meshes have 45 to 108 points.", "The magnons are from linear spin-wave theory without anisotropy.", "Without a U, this fit gave KCuF₃ five times its measured temperature, so with spins on Cu its temperatures may be far too high.", "The Curie–Weiss temperature is much rougher than an ordering temperature, and can have the wrong sign where couplings compete.", "A coupling's neighbours are the number of such pairs that an atom of its first site has, on average.", "With the same couplings, quantum spins S would have mean-field and Curie–Weiss temperatures (S + 1)/S times as large as these classical ones.", "With a U the couplings and magnons may still be too strong. Classical spins order too low, which can hide that in the temperature.", "The values leave out spin–orbit coupling.", "The remaining notes are on the crystal's structure and ground state.", "In our tests on ten oxides and oxychlorides of divalent Cu, the gap in r²SCAN with a U missed measured ones by 0.4 eV on average, and was from 1.0 too narrow to 0.4 too wide.", "r²SCAN+U can choose the wrong magnetic order, or give one to a crystal that really has none.", "Where Cu is beyond divalent, the gap and the moments can be false: r²SCAN with a U gave both to LaCuO₃, whose films are paramagnetic metals (Wang et al., arXiv:2504.07369, 2025)."], "caution": "Some of these results are doubtful; see the notes after them.", "values": {"neel_temperature_K": 50, "mean_field_temperature_K": 83, "curie_weiss_temperature_K": -85, "model_keeps_the_order": true, "magnon_bandwidth_meV": 46, "fastest_magnon_speed_km_per_s": 19, "slowest_magnon_speed_km_per_s": 12, "mean_spins_with_what_they_induce_μB": {"Cu": 1.0}, "chief_couplings": [{"pair": "Cu–Cu", "distance_Å": 3.11, "neighbours": 2, "spins": "opposed", "J_meV": -7.71}, {"pair": "Cu–Cu", "distance_Å": 5.98, "neighbours": 4, "spins": "opposed", "J_meV": -1.6}, {"pair": "Cu–Cu", "distance_Å": 6.23, "neighbours": 2, "spins": "parallel", "J_meV": -0.64}, {"pair": "Cu–Cu", "distance_Å": 6.74, "neighbours": 8, "spins": "parallel", "J_meV": 0.19}, {"pair": "Cu–Cu", "distance_Å": 6.96, "neighbours": 2, "spins": "parallel", "J_meV": -0.28}]}, "structure": {"cell": {"a": 6.958, "b": 9.726, "c": 3.115}, "sites": [["Cu", "2a", 0, 0, 0], ["Ni", "2b", 0.5, 0, 0], ["Pt", "4f", 0.25, 0.25, 0.5], ["O", "4j", 0, 0.1416, 0.5], ["O", "8p", 0.1939, 0.3732, 0]], "relaxed_in": "r²SCAN+U (U = 3 eV on Cu and 2.4 eV on Ni)", "starting_structure": "a calculated one from the Open Quantum Materials Database"}, "ground_state": {"method": "r²SCAN+U", "program": "dft", "energy_above_hull_meV_per_atom": 33, "magnetic_order": "antiferromagnetic"}, "notes_on_the_results": {"notes": ["They are fitted to E = −Σ J e·e over pairs of unit vectors, so a positive J favours parallel spins. There are 5 couplings, out to 7.0 Å, which take in those of longer bonds. The fit misses the energies by 0.27 meV per spin, where those energies span 22 meV per spin. So large a misfit could hide weak couplings that matter, so the results are rough.", "All of one atom's couplings add up to: Cu +21.5 meV. In such a sum each counts as positive where it favours this order. In the model, parallel spins lie 22 meV per spin above this order, with the structure held.", "In the model this order is stable against every small turn, so no spiral, canting or other order lies lower."]}, "run_times": {"this_property": ["r²SCAN+U single point, 6 runs (20 atoms, spin-polarised): from 49 s (84 k-points) to 89 s (105 k-points) on 4 vCPUs (Intel Xeon), summing to 6.9 min.", "r²SCAN+U single point, 10 runs (spin-polarised): from 9 s (20 atoms, 96 k-points) to 40 s (40 atoms, 45 k-points) on 16 vCPUs, summing to 3.2 min.", "UppASD, classical Heisenberg Monte Carlo temperature scan with the model's ground state and spin waves (2 spins and 18 couplings per cell, supercells of some thousands of spins): 20 s on 16 vCPUs (AMD EPYC).", "Together these used 84 vCPU-minutes."]}}